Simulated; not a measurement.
{"formula": "C11H16Cl3N3OV", "space_group": "P2_1", "property": "effective masses", "method": {"name": "r²SCAN+rVV10 without spin–orbit coupling or phonons, as the bare bands' conductivity masses, averaged over each edge's carriers at 300 K", "program": "The DFT code and BoltzTraP2 26.3.1"}, "notes": ["A carrier's mass is the harmonic mean over directions.", "The distance to the next band is the least at one k-point, among the states within 0.1 eV of the edge.", "A density-of-states mass is that of one band with both spins which would hold as many carriers.", "The moments are held in their order, which a real crystal may have lost at 300 K. Another order, even of nearly the same energy, can halve or double a heavy mass.", "Values are capped at 50 mₑ. A heavier mass is only rough, and the interpolation's noise can make it far too light.", "Coordinates of k are in the reciprocal axes of the conventional cell.", "The remaining notes are on the crystal's structure and ground state.", "Without a U, the gap in r²SCAN+rVV10 of a compound with moments on an open d shell can be several times too narrow.", "r²SCAN+rVV10 can choose the wrong magnetic order, or give one to a crystal that really has none."], "caution": "Some of these results are doubtful; see the notes after them.", "structure": {"cell": {"a": 8.463, "b": 7.62, "c": 11.69, "beta": 102.14}, "sites": [["N", "2a", 0.0487, 0, 0.3898], ["N", "2a", 0.0411, 0.4285, 0.3162], ["N", "2a", 0.1871, 0.0599, 0.8892], ["H", "2a", 0.0157, 0.3904, 0.5956], ["H", "2a", -0.0058, 0.7944, 0.207], ["H", "2a", 0.0359, 0.588, 0.6539], ["H", "2a", 0.1031, 0.0528, 0.4701], ["H", "2a", 0.125, 0.2186, 0.1248], ["H", "2a", 0.138, 0.3954, 0.0272], ["H", "2a", 0.1842, 0.7239, 0.0759], ["H", "2a", 0.3189, 0.2961, 0.1064], ["H", "2a", 0.3592, 0.1042, 0.4232], ["H", "2a", 0.3746, 0.6214, 0.382], ["H", "2a", 0.3883, 0.435, 0.4753], ["H", "2a", 0.4151, 0.4118, 0.3284], ["H", "2a", 0.3835, 0.3337, 0.8529], ["H", "2a", 0.463, 0.7139, 0.0504], ["H", "2a", 0.4513, 0.5352, 0.7063], ["H", "2a", 0.5133, 0.4404, 0.9696], ["V", "2a", 0.2435, 0.914, 0.751], ["C", "2a", 0.1155, 0.8472, 0.2235], ["C", "2a", 0.1659, 0.9554, 0.3191], ["C", "2a", 0.178, 0.4523, 0.3474], ["C", "2a", 0.1892, 0.1509, 0.9681], ["C", "2a", 0.1931, 0.2718, 0.0629], ["C", "2a", 0.2223, 0.8074, 0.152], ["C", "2a", 0.321, 0.0234, 0.346], ["C", "2a", 0.349, 0.4812, 0.3854], ["C", "2a", 0.3789, 0.8758, 0.1753], ["C", "2a", 0.4269, 0.9829, 0.2735], ["C", "2a", 0.4929, 0.8378, 0.0966], ["O", "2a", 0.4319, 0.9216, 0.8027], ["Cl", "2a", 0.1778, 0.6581, 0.8442], ["Cl", "2a", 0.2223, 0.1818, 0.6348], ["Cl", "2a", 0.2404, 0.7508, 0.5799]], "relaxed_in": "r²SCAN+rVV10", "starting_structure": "a measured one from the Crystallography Open Database"}, "values": {"electron_mass_mₑ": 44, "electron_masses_by_direction_mₑ": {"at 11° from a": 30, "along b": 50, "at 11° from the normal to the ab plane": "over 50"}, "electron_density_of_states_mass_mₑ": 8.5, "effective_density_of_conduction_states_at_300_K_per_cm3": 6.2e+20, "conduction_bottom_at": "zone-boundary point k = (0.5, 0, 0)", "distance_to_the_next_conduction_band_of_its_spin_eV": 0.0, "distance_to_the_conduction_bottom_of_the_other_spin_eV": 0.36, "hole_mass_mₑ": 27, "hole_masses_by_direction_mₑ": {"along b": 12, "along c": 40, "normal to the bc plane": "over 50"}, "hole_density_of_states_mass_mₑ": 11, "effective_density_of_valence_states_at_300_K_per_cm3": 9.4e+20, "valence_top_at": "near k = (0, 0.43, 0)", "distance_to_the_next_valence_band_of_its_spin_eV": 0.0, "distance_to_the_valence_top_of_the_other_spin_eV": 1.09}, "ground_state": {"method": "r²SCAN+rVV10", "program": "dft", "energy_above_hull_meV_per_atom": 194, "magnetic_order": "ferromagnetic", "kind_of_order_is_decided_in_this_method": false}, "notes_on_the_results": {"notes": ["Electrons, whose edge lies at the zone-boundary point k = (0.5, 0, 0): 30.1 mₑ at 11° from a, 49.9 along b and 65 at 11° from the normal to the ab plane, with a harmonic mean of 43.7. Their density-of-states mass, that of one band with both spins which would hold as many carriers as all their valleys do, is 8.46 mₑ. At the edge's own wavevector, the next band of its spin lies 0.06 eV higher. Among the states within 0.1 eV of the edge, that vertical distance falls to zero. The other spin's edge lies about 0.36 eV higher.", "Holes, whose edge lies at a point near k = (0, 0.43, 0): 11.9 mₑ along b, 40.4 along c and 1000 normal to the bc plane, with a harmonic mean of 27.3. Their density-of-states mass, that of one band with both spins which would hold as many carriers as all their valleys do, is 11.2 mₑ. At the edge's own wavevector, the next band of its spin lies 0.01 eV lower. Among the states within 0.1 eV of the edge, that vertical distance falls to zero. The other spin's edge lies about 1.09 eV lower.", "HSE06 puts the valence top at zone-boundary point k = (0.5, 0.5, 0), so the holes' masses may differ from these.", "The gap of these bands, 2.18 eV, is well under HSE06's, 4.14, but HSE06 can overstate the gaps of such compounds, so either may be the nearer.", "The remaining notes are on the crystal's structure and ground state.", "Its volume ends 6% smaller than in the measured structure from which it began. The calculation leaves out thermal and zero-point expansion.", "The magnetic order is undecided, since the lowest states are too close to rank with confidence. The spins lie 7.5 Å or more apart and hardly couple, so they would be paramagnetic at all but the lowest temperatures."], "on_the_method": {"known_error": "We have no test on magnets or on crystals of molecules or on bands as narrow as its electrons' and holes', whose masses depend strongly on the functional, and whose real carriers often hop as small polarons."}}, "run_times": {"this_property": ["r²SCAN+rVV10 single point with band energies, 5 runs (70 atoms, 60 k-points, spin-polarised): from 71 s (bands at 1 k-point) to 5.1 min (bands at 320 k-points) on 16 vCPUs (AMD EPYC), summing to 14 min.", "BoltzTraP2, band interpolation and Boltzmann transport (70 atoms, 8 bands, 79 irreducible k-points): 2 s on 4 vCPUs (Intel Xeon).", "Together these used 3.8 vCPU-hours."]}}